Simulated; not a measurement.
{"formula": "CaLa2YBi4", "space_group": "P2/m", "property": "relaxed structure and formation energy", "method": {"name": "r²SCAN+rVV10", "program": "our DFT code"}, "notes": ["A learned potential took the relaxation's first steps, and DFT finished it. No distortion of lower symmetry was looked for, except any that an order of spins or orbitals brings, so the crystal may be unstable against one.", "The hull is built from a list of measured and predicted phases of these elements, in the same method. Most of those were relaxed by a learned potential and then loosely by DFT, which in a few left the potential's cell as it was.", "In our tests the cohesive energies of 22 transition metals missed by 0.4 eV per atom on average, and a compound carries its elements' errors in proportion.", "Without spin–orbit coupling, which lowers free atoms of Tl, Pb, Bi and Po, the cohesive energy is too high.", "The states at the Fermi level are averaged over about 0.1 eV.", "A label such as La1 counts that element's sites, in the structure's order.", "Our list of phases has no other structure of this formula, so none was compared."], "values": {"formation_energy_eV_per_atom": -1.117, "energy_above_hull_meV_per_atom": 55, "cohesive_energy_eV_per_atom": 4.27, "band_gap_eV": 0.0, "states_at_fermi_level_per_eV_per_atom": 0.47, "unenhanced_sommerfeld_coefficient_mJ_per_K2_per_mol_of_atoms": 1.1, "density_g_per_cm3": 7.51, "volume_Å3_per_atom": 34.36, "magnetic_order": "none", "formation_energy_with_spin_orbit_eV_per_atom": -1.132, "band_gap_with_spin_orbit_eV": 0.0, "states_at_fermi_level_with_spin_orbit_per_eV_per_atom": 0.42, "dimensions_of_bonding": 3, "is_polar": false, "nearest_neighbours_Å": {"Y–Bi": 3.19, "Ca–Bi": 3.23, "La–Bi": 3.27}, "neighbours": {"Ca": "6 Bi at 3.23 Å [octahedron, angles 87 to 93°]", "La1": "6 Bi at 3.31 Å [octahedron]", "La2": "6 Bi at 3.27 Å [octahedron]", "Y": "6 Bi at 3.19 Å [octahedron]", "Bi1": "2 Y at 3.19 Å, 1 Ca at 3.23 Å and 3 La (1 at 3.27 and 2 at 3.31 Å)", "Bi2": "1 Y at 3.19 Å, 2 Ca at 3.23 Å and 3 La (2 at 3.27 and 1 at 3.31 Å)"}, "lowest_mixture_of_other_formulas": [{"formula": "LaBi", "space_group": "Fm-3m", "share_of_atoms": 0.477, "formation_energy_eV_per_atom": -1.305, "structure_is_from": "the Materials Project"}, {"formula": "YBi", "space_group": "Fm-3m", "share_of_atoms": 0.25, "formation_energy_eV_per_atom": -1.141, "structure_is_from": "the Materials Project"}, {"formula": "Ca11Bi10", "space_group": "I4/mmm", "share_of_atoms": 0.239, "formation_energy_eV_per_atom": -0.98, "structure_is_from": "the Materials Project"}, {"formula": "LaBi2", "space_group": "C2/m", "share_of_atoms": 0.034, "formation_energy_eV_per_atom": -0.887, "structure_is_from": "our own calculations"}], "energy_above_that_mixture_meV_per_atom": 55}, "structure": {"cell": {"a": 7.872, "b": 4.618, "c": 8.032, "beta": 109.72}, "sites": [["Ca", "1a", 0, 0, 0], ["La", "1e", 0.5, 0.5, 0], ["La", "1g", 0.5, 0, 0.5], ["Y", "1f", 0, 0.5, 0.5], ["Bi", "2m", 0.2391, 0, 0.7428], ["Bi", "2n", 0.2417, 0.5, 0.2515]], "relaxed_in": "r²SCAN+rVV10", "before_relaxation": {"source": "a calculated one from the Alexandria database", "space_group": "P2/m", "cell": {"a": 7.904, "b": 4.654, "c": 8.11, "beta": 109.75}, "sites": [["Ca", "1a", 0, 0, 0], ["La", "1e", 0.5, 0.5, 0], ["La", "1g", 0.5, 0, 0.5], ["Y", "1f", 0, 0.5, 0.5], ["Bi", "2m", 0.2398, 0, 0.7427], ["Bi", "2n", 0.2428, 0.5, 0.2521]]}}, "notes_on_the_results": {"notes": ["The values with spin–orbit coupling rest on a further run, with no atom moved. All the others leave it out. In our tests on six compounds, our DFT code and VASP differed by 0.01 eV per atom on average in the coupling's effect on the formation energy. The coupling's change in the states at the Fermi level is only rough, above all near a band's edge, since its tetrahedra aren't corrected for the bands' curvature.", "The formation energy is relative to fcc Ca, double hcp La, hcp Y (ferromagnetic in r²SCAN+rVV10, unlike the real metal; the moments lower that metal by about 40 meV per Y atom) and rhombohedral Bi.", "No lower state came from starting with parallel spins."], "on_the_method": {"known_error": "On compounds with a large volume per atom in our tests, it missed measured formation enthalpies by 0.06 eV per atom and volumes by 1.7% on average. Its competing phases and elements may have used any of our builds. Put on one zero, their energies agreed within 0.13 meV per atom in nine of ten, but about one magnetic run in fifty ended in another state."}}, "run_times": {"relaxation_and_ground_state": ["The learned potential PET-MAD, first guess at the structure, which DFT may not use (8 atoms): 17 s on 4 vCPUs (AMD EPYC).", "Our DFT code, r²SCAN+rVV10 single point, 2 runs (8 atoms): 16 s (120 k-points, light settings) and 18 s (32 k-points, spin-polarised) on 4 vCPUs (AMD EPYC).", "Our DFT code, r²SCAN+rVV10 single point, 3 runs (8 atoms): from 9 s (120 k-points, spin-polarised, light settings) to 12 s (336 k-points) on 16 vCPUs (AMD EPYC), summing to 32 s.", "Our DFT code, r²SCAN+rVV10 relaxation, 2 runs (8 atoms, 4 steps): 12 s (128 k-points) and 18 s (336 k-points) on 16 vCPUs (AMD EPYC).", "Our DFT code, r²SCAN+rVV10 single point with band energies (8 atoms, 168 k-points, bands at 252 k-points): 11 s on 16 vCPUs (AMD EPYC).", "Our DFT code, r²SCAN+rVV10 single point with density of states (8 atoms, 80 k-points, 640-point k-mesh for the density of states): 17 s on 16 vCPUs (AMD EPYC).", "Our DFT code, r²SCAN+rVV10+SOC single point with density of states (8 atoms, 80 k-points, 640-point k-mesh for the density of states): 51 s on 16 vCPUs (AMD EPYC).", "Together these used 41 vCPU-minutes."]}}